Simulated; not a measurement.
{"formula": "LaScTe2", "space_group": "R-3m", "property": "orbital make-up of the electronic states", "method": {"name": "r²SCAN+rVV10, with Löwdin's projections of the states", "program": "our DFT code", "known_error": "In our tests on 61 crystals, our DFT code and VASP agreed within 0.05 eV on a centre and 1 point on a share nine times in ten, but another choice of orbitals often changes a share by 10 to 60% of itself, and typically moves a centre by 0.1 eV, or by 0.3 for an early metal's d and 0.7 for a metal's p."}, "notes": ["Our DFT code projects the states on free atoms' orbitals, made orthogonal by Löwdin's method, and our own script averages over energy, so counts and shares are approximate.", "A shell's centre is the mean energy of the middle 80% of its filled states, over all its element's atoms, and its marks are the means around their 10% and 90% points. Its count includes its share of the bonds, so a formally empty shell has one too.", "Energies are from the Fermi level, and states are counted down to −12 eV, or −17 for La 5d, Sc 3d, Te 5s and Te 5p. A shell may have gaps between its marks, so its centre is a mean and needn't be a level. Weight in a distant band can pull a mark far out, and the centre too.", "Densities of states are of both spins, and are converged to about 5%, except beside narrow peaks and in dips. Those at the Fermi level are averaged over about 0.1 eV, so beside a steep edge they take in its tail.", "The rest of the states lies in shells that aren't named, such as most elements' outer s, or in no orbital, as between the atoms. Most metals' empty p shells aren't projected on, so their neighbours' counts and shares take in part of that weight.", "The d shells of La and Sc are wide enough to take in part of the neighbours' states, so their weight in the filled states and at the Fermi level can be too high.", "The f shell of La is empty in the free atom, so its count is mixed in from other states, and its weight in the filled states and at the Fermi level depends much on the projection.", "These states are calculated without spin–orbit coupling, which would split Te 5p."], "values": {"filled_shells": {"La 5d": {"electrons_per_atom": 2.3, "centre_eV": null, "lower_mark_eV": null, "upper_mark_eV": -0.3}, "La 4f": {"electrons_per_atom": 0.2, "centre_eV": -1.96, "lower_mark_eV": -4.5, "upper_mark_eV": -0.1}, "Sc 3d": {"electrons_per_atom": 1.9, "centre_eV": -2.75, "lower_mark_eV": null, "upper_mark_eV": -0.2}, "Te 5s": {"electrons_per_atom": 1.6, "centre_eV": -12.55, "lower_mark_eV": -13.0, "upper_mark_eV": -12.2}, "Te 5p": {"electrons_per_atom": 4.5, "centre_eV": -4.29, "lower_mark_eV": -5.6, "upper_mark_eV": -3.3}}, "states_at_the_fermi_level_per_eV_per_atom": 0.67, "mean_states_per_eV_per_atom_in_ranges_from_the_fermi_level": {"−1.5 to 0 eV": 0.33, "−0.3 to 0 eV": 0.57, "0 to 0.3 eV": 0.81, "0 to 1.5 eV": 2.11}, "shares_at_the_fermi_level_percent": {"Sc 3d": 45, "La 5d": 34, "La 4f": 8, "Te 5p": 5, "the rest": 7}, "states_at_the_fermi_level_per_eV_per_atom_of_its_element": {"La 5d": 0.91, "La 4f": 0.22, "Sc 3d": 1.22, "Te 5s": 0.006, "Te 5p": 0.071}}, "structure": {"cell": {"a": 4.305, "c": 21.82}, "sites": [["La", "3a", 0, 0, 0], ["Sc", "3b", 0, 0, 0.5], ["Te", "6c", 0, 0, 0.2395]], "relaxed_in": "r²SCAN+rVV10", "starting_structure": "a calculated one from the Alexandria database"}, "ground_state": {"method": "r²SCAN+rVV10", "program": "our DFT code", "energy_above_hull_meV_per_atom": 50, "magnetic_order": "none"}, "notes_on_the_results": {"notes": ["Part of La 5d lies far down, among the s bands, which pull its lower mark down to −8.9 eV, and can pull its centre too, which comes out at −3.07 eV, so neither is given as a value.", "Part of Sc 3d lies far down, among the s bands, which pull its lower mark down to −7.1 eV, so that isn't given as a value.", "Within 1.5 eV of the Fermi level the density of states, per eV and atom and averaged over about 0.1 eV, is highest (6.49) at the upper end of that range. Within 1.5 eV of the Fermi level it is lowest (0.074) at the lower end of that range."]}, "run_times": {"this_property": ["Our DFT code, r²SCAN+rVV10 single point with density of states (4 atoms, 10×10×10 k-mesh, 18×18×18 k-mesh for the density of states): 9 s on 16 vCPUs (AMD EPYC)."]}}